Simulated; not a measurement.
{"formula": "V12Sn3Sb", "space_group": "Pmmm", "property": "orbital make-up of the electronic states", "method": {"name": "r²SCAN, with Löwdin's projections of the states", "program": "our DFT code", "known_error": "In our tests on 61 crystals, our DFT code and VASP agreed within 0.05 eV on a centre and 1 point on a share nine times in ten, but another choice of orbitals often changes a share by 10 to 60% of itself, and typically moves a centre by 0.1 eV, or by 0.3 for an early metal's d and 0.7 for a metal's p."}, "notes": ["Our DFT code projects the states on free atoms' orbitals, made orthogonal by Löwdin's method, and our own script averages over energy, so counts and shares are approximate.", "A shell's centre is the mean energy of the middle 80% of its filled states, over all its element's atoms, and its marks are the means around their 10% and 90% points. Its count includes its share of the bonds, so a formally empty shell has one too.", "Energies are from the Fermi level, and states are counted down to −17 eV. A shell may have gaps between its marks, so its centre is a mean and needn't be a level. Weight in a distant band can pull a mark far out, and the centre too.", "Densities of states are of both spins, and are converged to about 5%, except beside narrow peaks and in dips. Those at the Fermi level are averaged over about 0.1 eV, so beside a steep edge they take in its tail.", "The rest of the states lies in shells that aren't named, such as most elements' outer s, or in no orbital, as between the atoms. Most metals' empty p shells aren't projected on, so their neighbours' counts and shares take in part of that weight.", "These states are calculated without spin–orbit coupling, which would split Sb 5p and Sn 5p.", "The remaining notes are on the crystal's structure and ground state.", "r²SCAN can give a metal moments that are too large, or that the real one lacks, and can choose the wrong order."], "caution": "The crystal's structure or ground state is in some doubt; see the notes after the results.", "structure": {"cell": {"a": 4.971, "b": 4.98, "c": 9.972}, "sites": [["V", "2m", 0, 0.2481, 0], ["V", "2n", 0, 0.2538, 0.5], ["V", "2s", 0.5, 0, 0.1245], ["V", "2s", 0.5, 0, 0.3768], ["V", "4x", 0.2502, 0.5, 0.2534], ["Sn", "1f", 0.5, 0.5, 0], ["Sn", "2q", 0, 0, 0.2522], ["Sb", "1h", 0.5, 0.5, 0.5]], "relaxed_in": "r²SCAN", "starting_structure": "a calculated one, made by putting other elements into a structure from the Materials Project or the Crystallography Open Database and relaxing it with the learned potential PET-OMat"}, "values": {"filled_shells": {"V 3d": {"electrons_per_atom": 4.0, "centre_eV": -1.5, "lower_mark_eV": -3.6, "upper_mark_eV": -0.4}, "Sn 5s": {"electrons_per_atom": 1.3, "centre_eV": -8.61, "lower_mark_eV": -9.4, "upper_mark_eV": -6.0}, "Sn 5p": {"electrons_per_atom": 3.3, "centre_eV": -3.42, "lower_mark_eV": -5.2, "upper_mark_eV": -1.4}, "Sb 5s": {"electrons_per_atom": 1.5, "centre_eV": -10.93, "lower_mark_eV": -11.4, "upper_mark_eV": -8.1}, "Sb 5p": {"electrons_per_atom": 3.7, "centre_eV": -4.45, "lower_mark_eV": -5.6, "upper_mark_eV": -2.2}}, "states_at_the_fermi_level_per_eV_per_atom": 0.61, "mean_states_per_eV_per_atom_in_ranges_from_the_fermi_level": {"−1.5 to 0 eV": 1.18, "−0.3 to 0 eV": 0.98, "0 to 0.3 eV": 0.59, "0 to 1.5 eV": 0.8}, "shares_at_the_fermi_level_percent": {"V 3d": 89, "Sn 5p": 3, "Sb 5p": 1, "the rest": 7}, "states_at_the_fermi_level_per_eV_per_atom_of_its_element": {"V 3d": 0.72, "Sn 5s": 0.008, "Sn 5p": 0.087, "Sb 5s": 0.006, "Sb 5p": 0.067}}, "ground_state": {"method": "r²SCAN", "program": "our DFT code", "energy_above_hull_meV_per_atom": 16, "magnetic_order": "antiferromagnetic"}, "notes_on_the_results": {"notes": ["Within 1.5 eV of the Fermi level the density of states, per eV and atom and averaged over about 0.1 eV, is highest (1.61) at −1.40 eV. It stays above half of that from −2.08 to −0.08 eV, which reaches beyond those 1.5 eV. Within 1.5 eV of the Fermi level it is lowest (0.44) at +0.10 eV.", "The remaining notes are on the crystal's structure and ground state.", "In its magnetic order, a distortion shifts atoms by up to 0.05 Å, which is averaged out in the structure that is given."]}, "run_times": {"this_property": ["Our DFT code, r²SCAN single point with density of states (16 atoms, 196 k-points, 1,183-point k-mesh for the density of states, spin-polarised): 11 min on 16 vCPUs (AMD EPYC)."]}}